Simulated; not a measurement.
{"formula": "LiGdPdSn", "space_group": "F-43m", "property": "Mössbauer parameters", "of": {"nucleus": "119Sn"}, "method": {"name": "r²SCAN", "program": "dft", "known_error": "In our tests its isomer shifts missed 27 measured ones by 0.12 mm/s on average, and its splittings were typically a quarter off, and too large for tin(II)."}, "notes": ["The parameters are for atoms at rest. Velocities are for the γ ray of 23.87 keV. The splitting has the sign of eQVzz, for the excited level's tabulated quadrupole moment Q of −132 mb (Stone, IAEA, INDC(NDS)-0833, 2021).", "The hyperfine field rests on the calculated magnetic order, leaves out its orbital and dipolar parts, and isn't given as a value. At Sb in Pd₂MnSb it was 15% too large (Phys. Rev. C 13, OSTI 7362589).", "The isomer shift is against CaSnO₃ or SnO₂, from the density at the nucleus by a straight line that is fitted to the measured shifts of 27 sites. How well it ranks similar crystals hasn't been tested.", "Spin–orbit coupling is left out, which can move the gradients at and beside Gd and Sn. In our tests it moved some heavy elements' by next to nothing, and Bi's in Bi₂Se₃ by over half.", "The gradients are those of the magnetic state, whose order, uneven filling of the orbitals or slight distortion can give a site a gradient or an asymmetry that the structure's symmetry forbids.", "The remaining notes are on the crystal's structure and ground state.", "In an intermetallic compound, boride, carbide or silicide of a transition metal, the gap in r²SCAN can be too wide as well as too narrow.", "r²SCAN can choose the wrong magnetic order, or give one to a crystal that really has none."], "values": {"sites": {"Sn": {"isomer_shift_mm_per_s": 1.55, "quadrupole_splitting_mm_per_s": 0.01, "Vzz_1e21_V_per_m2": -0.067, "asymmetry": 0, "Vzz_axis": "along ⟨111⟩ (along its bonds to Li and Pd)", "contact_hyperfine_field_T": null}}}, "structure": {"cell": {"a": 6.755}, "sites": [["Li", "4a", 0, 0, 0], ["Gd", "4c", 0.25, 0.25, 0.25], ["Pd", "4b", 0.5, 0.5, 0.5], ["Sn", "4d", 0.75, 0.75, 0.75]], "relaxed_in": "r²SCAN", "starting_structure": "a calculated one from the Open Quantum Materials Database"}, "ground_state": {"method": "r²SCAN", "program": "dft", "energy_above_hull_meV_per_atom": 0, "magnetic_order": "antiferromagnetic"}, "notes_on_the_results": {"notes": ["At Sn the calculation gives a contact hyperfine field of size 3.4 T.", "By Löwdin's projections, Sn's valence shell holds 1.33 s and 3.34 p electrons, of which the p orbital along the axis of Vzz holds 1.12 electrons, and the two across it 1.11 each on average. These counts move charge from anions to cations, so they compare only between sites with like neighbours, and to about 0.03 electron. In our tests an imbalance of under 0.2 electron followed the gradient poorly. In a few test crystals an s electron was worth about +3.6 mm/s of shift, and a p electron −0.4.", "The structure's symmetry would allow no gradient at Sn, but the magnetic order, or a distortion too slight to be shown, breaks that symmetry."]}, "run_times": {"this_property": ["r²SCAN single point with electric field gradients (8 atoms, 1,372 k-points, spin-polarised): 36 s on 16 vCPUs (AMD EPYC).", "r²SCAN single point (8 atoms, 1,372 k-points, spin-polarised): 55 s on 16 vCPUs (AMD EPYC).", "Together these used 24 vCPU-minutes."]}}